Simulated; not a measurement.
{"reaction": "[AlBr3]2 → 2 AlBr3", "what": "Splitting the dimer of aluminium tribromide, in the gas", "about": "Each species is calculated as one uncharged molecule in vacuum, in its lowest form found, whatever its form in a real solid, liquid or vapour. Molecules are chosen to fill series, and some have never been made.", "series": ["Splitting the dimer of MBr3, in the gas", "Splitting the dimer of AlZ3, in the gas"], "method": {"program": "The DFT code, in Gaussian basis sets, with all electrons and scalar relativity (X2C).", "structures": "Shapes, conformers and spins were searched with the learned potential OrbMol-v2. The lowest few of each spin were then relaxed in PBE0-D3(BJ), which also gave the harmonic vibrations. That used x2c-TZVPPall on C and H, and the energies' basis on other atoms.", "energies": "Single points on those structures, each with a search for lower electronic states, in x2c-TZVPPall (quadruple zeta from K on) with added diffuse functions, and with no counterpoise correction. Open shells are unrestricted, and so is a singlet where that lowers it. Each species has the spin that is lowest in ωB97M-V, which is the main method. ωB97M(2) is a double hybrid.", "CCSD(T)": "On restricted Hartree–Fock orbitals, in x2c-TZVPPall, plus MP2's change on going to x2c-QZVPPall with added diffuse functions. Hf to Hg instead have cc-pwCVTZ-PP and cc-pwCVQZ-PP, with core potentials. The valence is correlated, with any shells just under it, and the rest is frozen. It isn't extrapolated to a complete basis.", "thermal_terms": "An ideal gas at 1 bar, of rigid rotors with PBE0-D3(BJ)'s unscaled harmonic vibrations. The entropy of modes under about 100 cm⁻¹ is damped by Grimme's formula. Only one conformer counts, so entropies and free energies of floppy molecules are rough. All the methods share these terms, and the spin–orbit shift.", "charges_and_bond_orders": "Intrinsic charges and spin populations come from the DFT code's own form of intrinsic atomic orbitals, and bond orders are Wiberg–Mayer indices in similar orbitals.", "spin_orbit_coupling": "Only degenerate radicals' first-order lowering is counted, from their PBE0 orbitals, or for a free atom from the DFT code's built-in PBE atom."}, "check_against_measurements": "On 20 measured enthalpies of splitting dimers (halides of Li, Na, K, Al, Ga, In, Sn and Fe, and Al2Me6), ωB97M-V is off by a mean of 5 kJ/mol (3.1%), and passes the marks that were set beforehand. Its changes between like molecules are 14% off, and 28 of the 28 clear ones have the right sign. The other methods' mean errors are PBE0-D3(BJ) 3.7%, r²SCAN-D4 3.7%, ωB97M(2) 2.9%, CCSD(T) 1.5% on 12. CCSD(T)'s leaves out 2 cases with a free Cu atom or opposed spins, withheld by a rule made after this check showed that such values can be far off.", "check_of_the_search": "Of 139 random reactions that were searched again, with 2.5 times the effort and other random starts, 0 of 263 species and 2 of 32 saddles came out over 4 kJ/mol lower. The largest fall in a barrier was 41 kJ/mol (13%). The reaction enthalpies moved by a mean of 0.1 kJ/mol (0.04%). That leaves out 1 whose repeat hadn't ended.", "products_less_reactants": {"enthalpy_at_298_K_kJ_per_mol": {"ωB97M-V": 116.5, "PBE0-D3(BJ)": 123.9, "r²SCAN-D4": 114.0, "ωB97M(2)": 113.7, "CCSD(T)": 115.7}, "agreement": "The 5 values agree on its sign. They span 10 kJ/mol, or 9% of ωB97M-V's.", "its_parts_kJ_per_mol": {"ωB97M-V electronic energy": 121.2, "spin–orbit shift": 0.0, "PBE0-D3(BJ) zero-point energy": -2.2, "heating to 298 K": -2.5}, "PBE0-D3(BJ)_entropy_at_298_K_J_per_mol_K": 175, "ωB97M-V_Gibbs_energy_at_1_bar_kJ_per_mol": {"298 K": 64, "500 K": 25, "700 K": -13}, "D3(BJ)_dispersion's_part_of_PBE0's_value_kJ_per_mol": 23.8}, "ceilings_on_the_rate": {"method": "A rough ceiling, as no path was searched: the equilibrium constant, times the rate at which the two products would rejoin if every collision of hard spheres 5 Å across did so, and at most kT/h. A barrier to rejoining, a change of spin or the need to line up makes the real rate lower, perhaps by powers of ten. It's the forward rate alone, in the high-pressure limit, so a small molecule at a reactor's pressure can be far slower, and a surface far faster. The rates aren't checked against measurements, and an error of 10 kJ/mol changes one 8-fold at 300 °C. The methods share their entropies, whose error can be tenfold too, and isn't in the spread.", "200 °C": {"log10_of_the_rate_per_s": {"ωB97M-V": 5.9, "PBE0-D3(BJ)": 5.0, "r²SCAN-D4": 6.1, "ωB97M(2)": 6.2, "CCSD(T)": 5.9}, "spread_across_methods_in_powers_of_ten": 1.1, "in_ωB97M-V": {"set_by": "the products' parting", "ΔH_kJ_per_mol": 114, "log10_of_the_prefactor_of_exp(−ΔH/RT)_per_s": 18.4}}, "300 °C": {"log10_of_the_rate_per_s": {"ωB97M-V": 8.2, "PBE0-D3(BJ)": 7.5, "r²SCAN-D4": 8.4, "ωB97M(2)": 8.4, "CCSD(T)": 8.2}, "spread_across_methods_in_powers_of_ten": 0.9, "in_ωB97M-V": {"set_by": "the products' parting", "ΔH_kJ_per_mol": 112, "log10_of_the_prefactor_of_exp(−ΔH/RT)_per_s": 18.4}}, "400 °C": {"log10_of_the_rate_per_s": {"ωB97M-V": 9.8, "PBE0-D3(BJ)": 9.2, "r²SCAN-D4": 10.0, "ωB97M(2)": 10.0, "CCSD(T)": 9.8}, "spread_across_methods_in_powers_of_ten": 0.8, "in_ωB97M-V": {"set_by": "the products' parting", "ΔH_kJ_per_mol": 110, "log10_of_the_prefactor_of_exp(−ΔH/RT)_per_s": 18.3}}}, "species": [{"species": "[AlBr3]2", "name": "aluminium tribromide dimer", "formula": "Al2Br6", "spin": "singlet", "starts_relaxed": {"by the learned potential": 40, "by DFT, until clearly higher": 4}, "in_PBE0-D3(BJ)": {"bonds_to_the_centre": [{"ligand": "Br", "count": 4, "distances_Å": {"Al–Br": 2.235}, "bond_order": 0.99, "relaxed_force_constant_N_per_m": 220, "ligand's_intrinsic_charge_e": -0.29}, {"ligand": "Br", "count": 2, "binds": "bridging", "distances_Å": {"Al–Br": [2.427, 2.429]}, "sum_of_those_bonds'_orders": 1.17, "ligand's_intrinsic_charge_e": -0.15}], "angles_degrees": {"Br–Al–Br": [94, 109, 110, 121]}, "distance_between_the_centres_Å": 3.317, "bond_order_between_the_centres": 0.04, "centre's_charge_e": {"intrinsic": 0.72, "Bader": 2.34}, "dipole_moment_D": 0.07, "highest_filled_level_eV": -8.62, "orbital_gap_eV": 7.1, "zero_point_energy_kJ_per_mol": 21.3, "entropy_at_298_K_J_per_mol_K": 515, "strongest_harmonic_infrared_bands_[cm⁻¹,km/mol]": [[105, 1], [198, 15], [354, 85], [381, 316], [504, 228]], "atoms_Å": "Al 0.000 0.000 0.000; Br -1.617 1.502 0.350; Br 0.592 -1.061 2.103; Br -0.176 -1.555 -1.596; Al 2.749 0.024 1.855; Br 4.313 -1.515 1.435; Br 2.132 1.139 -0.212; Br 3.011 1.543 3.474"}}, {"species": "AlBr3", "name": "aluminium tribromide", "formula": "AlBr3", "spin": "singlet", "starts_relaxed": {"by the learned potential": 16, "by DFT, until clearly higher": 3}, "in_PBE0-D3(BJ)": {"bonds_to_the_centre": [{"ligand": "Br", "count": 3, "distances_Å": {"Al–Br": 2.225}, "bond_order": 1.03, "relaxed_force_constant_N_per_m": 229, "ligand's_intrinsic_charge_e": -0.27}], "angles_degrees": {"Br–Al–Br": [120]}, "centre's_charge_e": {"intrinsic": 0.82, "Bader": 2.31}, "dipole_moment_D": 0.0, "highest_filled_level_eV": -8.61, "orbital_gap_eV": 6.89, "zero_point_energy_kJ_per_mol": 9.5, "entropy_at_298_K_J_per_mol_K": 345, "strongest_harmonic_infrared_bands_[cm⁻¹,km/mol]": [[170, 15], [507, 283]], "atoms_Å": "Al 0.000 0.000 0.000; Br 0.593 -1.362 -1.656; Br -0.031 2.201 -0.326; Br -0.561 -0.838 1.983"}}], "notes_on_the_results": {"remarks": ["The dimer is bridged by 2 Br."]}, "run_times": ["search over shapes, conformers and spins, with the learned potential OrbMol-v2, 2 runs (4 to 8 atoms): 21 to 70 s each on 4 vCPUs (AMD EPYC).", "PBE0-D3(BJ) relaxations and vibrations, in the DFT code (8 atoms): 815 s on 8 vCPUs (AMD EPYC).", "single points in four functionals, with PBE0's charges and bond orders, in the DFT code (8 atoms): 78 s on 8 vCPUs (AMD EPYC).", "PBE0-D3(BJ) relaxations and vibrations, in the DFT code (4 atoms): 179 s on 4 vCPUs (AMD EPYC).", "single points in four functionals, with PBE0's charges and bond orders, in the DFT code (4 atoms): 35 s on 4 vCPUs (AMD EPYC).", "CCSD(T) in a triple-zeta basis, and MP2 in a quadruple-zeta one, in the DFT code (8 atoms): 17 s on one H200.", "CCSD(T) in a triple-zeta basis, and MP2 in a quadruple-zeta one, in the DFT code (4 atoms): 26 s on 8 vCPUs (AMD EPYC)."]}